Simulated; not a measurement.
{"formula": "La2Pt2Bi", "space_group": "P4/mbm", "property": "plasma frequency and Fermi velocity", "method": {"name": "r²SCAN+rVV10", "program": "The DFT code and BoltzTraP2 26.3.1", "known_error": "In our tests on 28 metals, its plasma frequencies missed the measured ones by 13% in the median and were mostly too high, most of all in the magnets Fe and FeSn, at 1.7 and 2.6 times the measured."}, "notes": ["BoltzTraP2 interpolated the bands from 1377 irreducible k-points. The sums over the Fermi surface are at 300 K, without spin–orbit coupling. The plasma frequency is Drude's, unscreened. All electrons are taken to have one mean free path λ, which isn't calculated. Correlations that make electrons heavier are left out."], "structure": {"cell": {"a": 8.081, "c": 3.843}, "sites": [["La", "4g", 0.1752, 0.6752, 0], ["Pt", "4h", 0.3766, 0.8766, 0.5], ["Bi", "2b", 0, 0, 0.5]], "relaxed_in": "r²SCAN+rVV10", "starting_structure": "a calculated one, made by putting other elements into a structure from the Materials Project or the Crystallography Open Database and relaxing it with the learned potential PET-OMat"}, "values": {"plasma_frequency_eV": 3.95, "rms_fermi_velocity_1e5_m_per_s": 5.31, "resistivity_times_mean_free_path_1e-16_ohm_m2": 18.0, "lowest_plasma_frequency_eV": 3.59, "highest_plasma_frequency_eV": 4.59, "resistivity_times_mean_free_path_along_best_axis_1e-16_ohm_m2": 14.4, "resistivity_times_mean_free_path_along_worst_axis_1e-16_ohm_m2": 20.7}, "ground_state": {"method": "r²SCAN+rVV10", "program": "dft", "energy_above_hull_meV_per_atom": 34, "magnetic_order": "none"}, "notes_on_the_results": {"notes": ["The plasma frequency is 3.59 eV in the ab plane and 4.59 along c, with a root mean square of 3.95. On their own k-mesh, these sums have 0.53 states per eV and atom at the Fermi level.", "The resistivity times λ is 20.7 × 10⁻¹⁶ Ω m² in the ab plane and 14.4 along c, with a harmonic mean of 18.0."]}, "run_times": {"this_property": ["r²SCAN+rVV10 single point with band energies, 10 runs (10 atoms, 180 k-points): from 10 s (bands at 42 k-points) to 31 s (bands at 689 k-points) on 16 vCPUs (AMD EPYC), summing to 3.7 min.", "BoltzTraP2, band interpolation and Boltzmann transport, 5 runs (10 atoms, 8 bands): from 5 s (42 irreducible k-points) to 16 s (1,377 irreducible k-points) on 4 vCPUs (Intel Xeon), summing to 39 s.", "Together these used 62 vCPU-minutes."]}}